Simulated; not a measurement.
{"formula": "BaCu8As4", "space_group": "I4/m", "property": "plasma frequency and Fermi velocity", "method": {"name": "r²SCAN", "program": "The DFT code and BoltzTraP2 26.3.1", "known_error": "In our tests on 28 metals, its plasma frequencies missed the measured ones by 13% in the median and were mostly too high, most of all in the magnets Fe and FeSn, at 1.7 and 2.6 times the measured."}, "notes": ["BoltzTraP2 interpolated the bands from 404 irreducible k-points. The sums over the Fermi surface are at 300 K, without spin–orbit coupling. The plasma frequency is Drude's, unscreened. All electrons are taken to have one mean free path λ, which isn't calculated. Correlations that make electrons heavier are left out."], "values": {"plasma_frequency_eV": 3.2, "rms_fermi_velocity_1e5_m_per_s": 4.68, "resistivity_times_mean_free_path_1e-16_ohm_m2": 23.4, "lowest_plasma_frequency_eV": 2.35, "highest_plasma_frequency_eV": 4.44, "resistivity_times_mean_free_path_along_best_axis_1e-16_ohm_m2": 12.5, "resistivity_times_mean_free_path_along_worst_axis_1e-16_ohm_m2": 41.3}, "structure": {"cell": {"a": 10.443, "c": 3.928}, "sites": [["Ba", "2a", 0, 0, 0], ["Cu", "8h", 0.0159, 0.3746, 0], ["Cu", "8h", 0.2156, 0.6693, 0], ["As", "8h", 0.241, 0.427, 0]], "relaxed_in": "r²SCAN", "starting_structure": "a measured one from the Crystallography Open Database"}, "ground_state": {"method": "r²SCAN", "program": "dft", "energy_above_hull_meV_per_atom": 0, "magnetic_order": "none"}, "notes_on_the_results": {"notes": ["The plasma frequency is 2.35 eV in the ab plane and 4.44 along c, with a root mean square of 3.20. On their own k-mesh, these sums have 0.29 states per eV and atom at the Fermi level.", "The resistivity times λ is 41.3 × 10⁻¹⁶ Ω m² in the ab plane and 12.5 along c, with a harmonic mean of 23.4."]}, "run_times": {"this_property": ["r²SCAN single point with band energies, 5 runs (13 atoms, 320 k-points): from 13 s (bands at 56 k-points) to 36 s (bands at 320 k-points) on 16 vCPUs (AMD EPYC), summing to 2.1 min.", "BoltzTraP2, band interpolation and Boltzmann transport, 3 runs (13 atoms, 5 bands): from 2 s (56 irreducible k-points) to 3 s (404 irreducible k-points) on 4 vCPUs (Intel Xeon), summing to 7 s.", "Together these used 34 vCPU-minutes."]}}